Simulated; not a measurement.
{"formula": "Sc2RuPt3Si4", "space_group": "P-4m2", "property": "Bader charges", "method": {"name": "r²SCAN, with Bader's analysis of the density", "program": "our DFT code", "known_error": "In our tests on over 100 crystals, our DFT code's and VASP's mean charges of an element differed by 0.01 e in the median, and by about 0.3 e at most, in perchlorates, where our DFT code's match a calculation with all the electrons."}, "notes": ["Sites are numbered by element in the order of the structure's list, and are given only where an element's atoms differ by 0.05 e or more.", "A Bader charge is not an oxidation state: in a salt it's usually smaller, and in an alloy it also counts how the atoms share the space.", "Our own script averages the atoms' charges, and gives any maximum of the density on a bond between two like atoms of a non-metal or metalloid to those atoms.", "Electrons between the atoms, as in an electride, count as an atom's unless the density has a maximum there.", "The values leave out spin–orbit coupling."], "values": {"mean_charges_e": {"Sc": 1.69, "Ru": -0.91, "Pt": -2.29, "Si": 1.11}, "charges_of_unlike_sites_e": {"Pt1": -1.71, "Pt2": -2.59, "Si1": 1.25, "Si2": 1.23, "Si3": 0.97}, "mean_basin_volumes_Å3": {"Sc": 11.4, "Ru": 18.8, "Pt": 25.2, "Si": 10.9}}, "structure": {"cell": {"a": 4.009, "c": 9.991}, "sites": [["Sc", "2g", 0, 0.5, 0.2452], ["Ru", "1a", 0, 0, 0], ["Pt", "1b", 0.5, 0.5, 0], ["Pt", "2g", 0, 0.5, 0.6342], ["Si", "1c", 0.5, 0.5, 0.5], ["Si", "1d", 0, 0, 0.5], ["Si", "2g", 0, 0.5, 0.8691]], "relaxed_in": "r²SCAN", "starting_structure": "a calculated one from the Alexandria database"}, "ground_state": {"method": "r²SCAN", "program": "our DFT code", "energy_above_hull_meV_per_atom": 42, "magnetic_order": "none"}, "run_times": {"this_property": ["Our DFT code, r²SCAN single point with Bader charges (10 atoms, 576 k-points): 62 s on 4 vCPUs (Intel Xeon)."]}}